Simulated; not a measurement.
{"formula": "SrMgCdCl6", "space_group": "P-31c", "property": "relaxed structure and formation energy", "method": {"name": "r²SCAN+rVV10", "program": "dft"}, "notes": ["A learned potential took the relaxation's first steps, and DFT finished it. No distortion of lower symmetry was looked for, except any that an order of spins or orbitals brings, so the crystal may be unstable against one.", "The hull is built from a list of measured and predicted phases of these elements, in the same method. Most of those were relaxed by a learned potential and then loosely by DFT, which in a few left the potential's cell as it was.", "Our list of phases has no other structure of this formula, so none was compared.", "The gap of a halide in r²SCAN+rVV10 is typically 25 to 35% too narrow, by our tests."], "structure": {"cell": {"a": 6.59, "c": 12.415}, "sites": [["Sr", "2b", 0, 0, 0], ["Mg", "2c", "1/3", "2/3", 0.25], ["Cd", "2d", "2/3", "1/3", 0.25], ["Cl", "12i", 0.0138, 0.367, 0.1336]], "relaxed_in": "r²SCAN+rVV10", "before_relaxation": {"source": "a calculated one from the Alexandria database", "space_group": "P-31c", "cell": {"a": 6.679, "c": 12.675}, "sites": [["Sr", "2b", 0, 0, 0], ["Mg", "2c", "1/3", "2/3", 0.25], ["Cd", "2d", "2/3", "1/3", 0.25], ["Cl", "12i", 0.0151, 0.3664, 0.1349]]}}, "values": {"formation_energy_eV_per_atom": -2.173, "energy_above_hull_meV_per_atom": 24, "cohesive_energy_eV_per_atom": 3.61, "band_gap_eV": 5.07, "gap_is_direct": true, "least_direct_gap_eV": 5.07, "density_g_per_cm3": 3.11, "volume_Å3_per_atom": 25.94, "magnetic_order": "none", "dimensions_of_bonding": 3, "is_polar": false, "nearest_neighbours_Å": {"Mg–Cl": 2.5, "Cd–Cl": 2.62, "Sr–Cl": 2.9}, "neighbours": {"Sr": "6 Cl at 2.90 Å [SrCl₆ octahedron]", "Mg": "6 Cl at 2.50 Å [MgCl₆ octahedron, angles 86 to 94°]", "Cd": "6 Cl at 2.62 Å [CdCl₆ octahedron, angles 82 to 94°]", "Cl": "1 Mg at 2.50 Å, 1 Cd at 2.62 Å and 1 Sr at 2.90 Å"}, "shortest_distances_of_other_pairs_Å": {"Mg–Cd": 3.8}, "lowest_mixture_of_other_formulas": [{"formula": "CdCl2", "space_group": "R-3m", "share_of_atoms": 0.333, "formation_energy_eV_per_atom": -1.429, "structure_is_from": "the Materials Project"}, {"formula": "MgCl2", "space_group": "R-3m", "share_of_atoms": 0.333, "formation_energy_eV_per_atom": -2.229, "structure_is_from": "the Materials Project"}, {"formula": "SrCl2", "space_group": "Pnma", "share_of_atoms": 0.333, "formation_energy_eV_per_atom": -2.932, "structure_is_by_analogy": true}], "energy_above_that_mixture_meV_per_atom": 24}, "notes_on_the_results": {"notes": ["Through its 6 Cl, Sr shares corners with 6 Mg and 6 Cd. Through its 6 Cl, Mg shares edges with 3 Cd, and corners with 6 Sr. Through its 6 Cl, Cd shares edges with 3 Mg, and corners with 6 Sr.", "The formation energy is relative to fcc Sr (ferromagnetic in r²SCAN+rVV10, unlike the real metal; the moments lower that metal by about 8 meV per Sr atom), hcp Mg, hcp Cd and Cl₂ molecules.", "The SrCl₂ in the mixture lies 9 meV per atom below a measured form, which is in space group Fm-3m (COD 1541509).", "No moments survive from a start with parallel spins.", "The band gap is direct, at Γ."], "on_the_method": {"known_error": "On compounds with a large volume per atom in our tests, it missed measured formation enthalpies by 0.06 eV per atom and volumes by 1.7% on average. Its competing phases and elements may have used any of our builds. Put on one zero, their energies agreed within 0.13 meV per atom in nine of ten, but about one magnetic run in fifty ended in another state."}}, "run_times": {"relaxation_and_ground_state": ["The learned potential PET-MAD, first guess at the structure, which DFT may not use (18 atoms): 12 s on 4 vCPUs (AMD EPYC).", "r²SCAN+rVV10 single point (18 atoms, 32 k-points, spin-polarised): 24 s on 4 vCPUs (Intel Xeon).", "r²SCAN+rVV10 single point (18 atoms, 108 k-points): 8 s on 16 vCPUs (Intel Xeon).", "r²SCAN+rVV10 relaxation (18 atoms, 32 k-points, 5 steps): 10 s on 16 vCPUs (Intel Xeon).", "r²SCAN+rVV10 single point with band energies (18 atoms, 32 k-points, bands at 30 k-points): 17 s on 16 vCPUs (Intel Xeon).", "r²SCAN+rVV10 single point with band energies (18 atoms, 32 k-points, bands at 3 k-points): 12 s on 4 vCPUs (Intel Xeon).", "Together these used 13 vCPU-minutes."]}}